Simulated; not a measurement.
{"fragment": "cyclo[CH2CH2CHCHCH]", "formula": "C5H7", "face": "Ir(100)", "about": "Part of a network of reactions for the thermal atomic layer deposition of Ir on itself. The slab was cut from the crystal at rev-vdW-DF2's lattice (a = 3.859 Å), and is 7.7 Å thick, with its lowest 60% of atoms held. In rev-vdW-DF2 its surface energy is 22% above that of the lowest face that was tried, (111). In rev-vdW-DF2's tests of this slab with Cl, CO and an adatom, a finer k-mesh than the energies' moved an energy of adsorption by up to 0.009 eV (0.5%), a wider cell (where the site was the same) by 0.02 eV (0.9%), and more held layers by 0.06 eV (3.3%), where the percentages are of those energies' mean size. This face is as it was cut. A real clean Ir(100) takes on a denser, nearly hexagonal top layer, which many adsorbates undo, and which wasn't calculated.", "method": "Plane-wave PAW DFT. rev-vdW-DF2 made the structures and vibrations, from starts that learned potentials proposed, and r²SCAN+rVV10, optB88-vdW and RPBE are single points on those structures. optB88-vdW is close kin to rev-vdW-DF2, so their agreement shows little, and RPBE has no dispersion, so it binds large fragments too weakly. A star marks what is adsorbed. Each fragment is alone in its cell on a clean face, where a film that grows is crowded and rough. Energies are electronic, with no zero-point energy unless they say so. The slab is Ir80, with its lowest 48 atoms held, in a cell of 1.19 nm² by 25 Å, with a dipole correction. Its k-mesh is 2×2 shifted for structures and 3×3 shifted for energies, which are extrapolated from a Gaussian smearing of 0.2 eV. Each energy had a search for lower electronic states. rev-vdW-DF2's also tested for a magnet, and the other methods have spin only where it found one. Free molecules and solids were relaxed in rev-vdW-DF2 too, in cells and meshes of their own, and each method has one cutoff for them and the slab. Atoms count as bonded within 1.22 times the sum of their covalent radii plus 0.1 Å, and hollows of different stacking aren't told apart. Wavenumbers are with the slab held still, so by the reduced mass the stretch of a bond to one of its atoms is too low, by up to about half where that atom is much the lighter.", "search": "The learned potential PET-MAD relaxed 112 starts, which were made by docking it at random sites. It then tried 96 changes to the lowest. Another learned potential relaxed 144 more starts. DFT relaxed 4 of the proposed structures.", "known_errors": ["Against 9 binding energies of H, O and small molecules on Ru, Rh and Ir, derived from measurements, the mean absolute error was 0.33 eV (29% of the mean size) in rev-vdW-DF2, 0.49 (43%) in r²SCAN+rVV10, 0.33 (29%) in optB88-vdW and 0.29 (25%) in RPBE. In rev-vdW-DF2, all of them were too strong. RPBE's error is mostly that of NH₃ and two alkanes, which it binds too weakly or not at all. In rev-vdW-DF2, 7 differences between them of over 0.2 eV (0.61 on average) were 25% off, and 100% had the right sign. So rev-vdW-DF2 missed our pass mark (0.2 eV and 25%, with differences under 50% off and 85% right in sign). Trends between faces are barely tested. No measured case had a halogen, a precursor or a large ligand, or was on Mo or a compound.", "A random 75 early fragments were searched again, about three times as hard and from another seed. In rev-vdW-DF2 that found a state over 0.1 eV lower (3% of a mean formation energy) in 6 of them, by at most 0.8 eV. The larger ones among them had had about 50 to 65 starts on PET-MAD, where later ones have 112."], "first_starts_that_became_something_else_on_PET-MAD": {"cyclo[CCHCH2CH2CH]* + H*": 7, "cyclo[CCCH2CH2CH]* + 2 H*": 4, "[CH]1[C]2[CH2][CH2][C]12* + 2 H*": 1, "cyclo[CCH2CH2CHCH]* + H*": 1, "others": 1}, "formation_energy_eV": {"reaction": "5 CH4(g) → cyclo[CH2CH2CHCHCH]* + 6.5 H2(g)", "rev-vdW-DF2": 3.12, "r²SCAN+rVV10": 3.45, "optB88-vdW": 3.22, "RPBE": 5.09, "range": "1.97 eV, 53% of their mean size (0.33 eV without RPBE)", "signs": "agree"}, "in_rev-vdW-DF2": {"bonded": "C to 1 Ir (×3); H to 1 Ir", "bonds_to_the_slab_Å": {"C1–Ir(s)": [2.12], "C3–Ir(s)": [2.17], "H6–Ir(s)": [1.88], "C11–Ir(s)": [2.17]}, "own_bonds_Å": {"C1–C3": 1.51, "C3–C5": 1.53, "C5–H6": 1.17, "C5–C8": 1.53, "C1–C11": 1.5, "C8–C11": 1.53}, "bader_charge_e": -0.1, "bader_charges_e": {"C1": -0.11, "C3": -0.1, "C5": -0.01, "C8": 0.04, "C11": -0.1}, "work_function_eV": {"clean": 5.81, "with_it": 4.92}, "d_band_centre_of_the_bonded_atoms_when_clean_eV": -2.02, "largest_move_of_a_slab_atom_Å": 0.09, "wavenumbers_cm-1": "111 125 164 231 277 398 471 582 635 712 764 843 868 878 895 921 947 975 1005 1026 1047 1146 1167 1177 1217 1253 1278 1417 1446 2134 2889 2953 2962 2990 2994 2997", "poses_and_their_eV_above_it_on_the_structures_mesh": [["C to 1 Ir (×3); H to 1 Ir", 0.0], ["C to 1 Ir (×3)", 0.09]], "structure_Å": "C1 0.00 0.00 1.99; H2 -0.73 0.55 2.61; C3 -0.07 -1.51 2.08; H4 -0.92 -1.89 2.66; C5 1.30 -1.96 2.58; H6 1.95 -2.60 1.85; H7 1.22 -2.72 3.38; C8 2.08 -0.70 2.97; H9 1.88 -0.46 4.03; H10 3.17 -0.80 2.85; C11 1.44 0.40 2.12; H12 1.59 1.42 2.51; Ir(s) -0.56 0.52 0.01; Ir(s) -0.54 -2.18 0.08; Ir(s) 2.20 -2.24 0.02; Ir(s) 2.14 0.53 0.07"}, "run_times": ["a search for a fragment's poses with the learned potential PET-MAD (92 atoms): 541 s on 16 vCPUs (AMD EPYC).", "relaxations with a learned potential, and not DFT (92 atoms): 20 s on one shared H100.", "rev-vdW-DF2 relaxation of a slab, 5 runs (80 to 92 atoms): 58 to 1,069 s each on 16 vCPUs (AMD EPYC, Intel Xeon).", "rev-vdW-DF2 single point on a slab, with a search for lower electronic states, 3 runs (80 to 92 atoms): 29 to 641 s each on 16 vCPUs (AMD EPYC, Intel Xeon).", "r²SCAN+rVV10 single point on a slab, with a search for lower electronic states, 2 runs (80 to 92 atoms): 193 to 248 s each on 16 vCPUs (AMD EPYC).", "optB88-vdW single point on a slab, with a search for lower electronic states, 2 runs (80 to 92 atoms): 49 to 226 s each on 16 vCPUs (AMD EPYC, Intel Xeon).", "RPBE single point on a slab, with a search for lower electronic states, 2 runs (80 to 92 atoms): 56 to 86 s each on 16 vCPUs (AMD EPYC).", "rev-vdW-DF2 force constants of an adsorbate by finite differences in the DFT code, 2 runs (92 atoms): 872 to 1,255 s each on 16 vCPUs (AMD EPYC)."]}